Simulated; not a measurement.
{"formula": "NaBa4B10O18BrF2", "space_group": "P2_1/c", "property": "orbital make-up of the electronic states", "method": {"name": "r²SCAN, with Löwdin's projections of the states", "program": "our DFT code", "known_error": "In our tests on 61 crystals, our DFT code and VASP agreed within 0.05 eV on a centre and 1 point on a share nine times in ten, but another choice of orbitals often changes a share by 10 to 60% of itself, and typically moves a centre by 0.1 eV, or by 0.3 for an early metal's d and 0.7 for a metal's p."}, "notes": ["Our DFT code projects the states on free atoms' orbitals, made orthogonal by Löwdin's method, and our own script averages over energy, so counts and shares are approximate.", "A shell's centre is the mean energy of the middle 80% of its filled states, over all its element's atoms, and its marks are the means around their 10% and 90% points. Its count includes its share of the bonds, so a formally empty shell has one too.", "What a shell has below the lowest energy that is counted, as in the 2s bands of N, O and F, is left out, so its count can be short.", "Energies are from the valence-band top, and states are counted down to −12 eV, or −17 for Ba 5p. A shell may have gaps between its marks, so its centre is a mean and needn't be a level. Weight in a distant band can pull a mark far out, and the centre too.", "The shares of the highest filled and the lowest empty state are means over any states that are degenerate with them. Those within 0.3 eV can differ, since a flatter band nearby can outweigh that state.", "The empty d shell of Ba is projected on for the shares, and not for the counts.", "The d shell of Ba is wide enough to take in part of the neighbours' states, so its weight in the filled states can be too high.", "These states are calculated without spin–orbit coupling, which would split Ba 5p and Br 4p.", "The remaining notes are on the crystal's structure and ground state.", "The gap in r²SCAN is typically 20 to 30% too narrow, by our tests."], "caution": "Some of these results are doubtful; see the notes after them.", "structure": {"cell": {"a": 6.744, "b": 11.499, "c": 13.152, "beta": 118.98}, "sites": [["Na", "2a", 0, 0, 0], ["Ba", "4e", 0.3017, 0.0327, 0.8036], ["Ba", "4e", 0.3659, 0.2096, 0.5305], ["B", "4e", 0.0538, 0.2007, 0.1931], ["B", "4e", 0.1604, 0.7179, 0.7016], ["B", "4e", 0.2159, 0.7267, 0.5287], ["B", "4e", 0.2569, 0.0091, 0.2563], ["B", "4e", 0.483, 0.1907, 0.2855], ["O", "4e", 0.0404, 0.2497, 0.7915], ["O", "4e", 0.0562, 0.0679, 0.1968], ["O", "4e", 0.0771, 0.6983, 0.5735], ["O", "4e", 0.1525, 0.7302, 0.4142], ["O", "4e", 0.265, 0.2393, 0.1971], ["O", "4e", 0.2702, 0.6085, 0.7663], ["O", "4e", 0.3418, 0.6957, 0.2492], ["O", "4e", 0.4439, 0.7439, 0.6044], ["O", "4e", 0.4579, 0.0672, 0.3079], ["Br", "2c", 0, 0, 0.5], ["F", "4e", 0.339, 0.0578, 0.0222]], "relaxed_in": "r²SCAN", "starting_structure": "a measured one from the Crystallography Open Database"}, "values": {"filled_shells": {"Ba 5p": {"electrons_per_atom": 5.9, "centre_eV": -10.41, "lower_mark_eV": -10.6, "upper_mark_eV": -9.2}, "B 2p": {"electrons_per_atom": 1.1, "centre_eV": -5.52, "lower_mark_eV": -8.0, "upper_mark_eV": -2.7}, "O 2p": {"electrons_per_atom": 5.0, "centre_eV": -3.27, "lower_mark_eV": -7.7, "upper_mark_eV": -0.9}, "Br 4p": {"electrons_per_atom": 5.7, "centre_eV": -0.5, "lower_mark_eV": -1.3, "upper_mark_eV": -0.1}, "F 2p": {"electrons_per_atom": 5.8, "centre_eV": -2.49, "lower_mark_eV": -2.9, "upper_mark_eV": -1.9}}, "shares_within_0.3_eV_of_the_valence_band_top_percent": {"Br 4p": 61, "O 2p": 35, "Ba 5d": 2, "the rest": 2}, "shares_within_0.3_eV_of_the_conduction_band_bottom_percent": {"Ba 5d": 38, "O 2p": 4, "B 2p": 3, "F 2p": 1, "the rest": 53}, "shares_of_the_highest_filled_state_percent": {"Br 4p": 66, "O 2p": 31, "Ba 5d": 1, "the rest": 1}, "shares_of_the_lowest_empty_state_percent": {"Ba 5d": 29, "O 2p": 3, "B 2p": 2, "the rest": 67}}, "ground_state": {"method": "r²SCAN", "program": "our DFT code", "energy_above_hull_meV_per_atom": 0, "magnetic_order": "none"}, "notes_on_the_results": {"notes": ["The highest energy at which Ba 5p holds most of the states is −10.20 eV, and the next band begins 0.90 eV above that.", "The rest of the states lies in shells that aren't named, such as most elements' outer s, or in no orbital, as between the atoms. At the conduction-band bottom it is so large that the named shells are a poor description. Most metals' empty p shells aren't projected on, so their neighbours' counts and shares take in part of that weight."]}, "run_times": {"this_property": ["Our DFT code, r²SCAN single point with density of states, 2 runs (72 atoms, 36 k-points, 225-point k-mesh for the density of states): 5.1 to 5.3 min each on 16 vCPUs (AMD EPYC).", "Of these, the runs added for the analysis of the shells (methods run: r²SCAN) used 85 vCPU-minutes.", "Of these, the runs added for the analysis of the band edges (methods run: r²SCAN) used 81 vCPU-minutes.", "A calculation may also rest on runs that weren't added for it."]}}